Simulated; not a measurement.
{"reaction": "Si5H12 → Si(SiH3)3 + SiH3", "what": "Loss of SiH3 from neopentasilane as a radical, in the gas", "ligands": {"SiH3": "silyl"}, "about": "Each species is calculated as one uncharged molecule in vacuum, in its lowest form found, whatever its form in a real solid, liquid or vapour. Molecules are chosen to fill series, and some have never been made.", "series": ["Loss of SiH3 from M(SiH3)4 as a radical, in the gas", "Loss of X from SiX4 as a radical, in the gas", "Loss of SiH3 from Si(SiH3)Z3 as a radical, in the gas", "Loss of SiH3 from Si(SiH3)ₙH₄₋ₙ as a radical, in the gas"], "method": {"program": "The DFT code, in Gaussian basis sets, with all electrons and scalar relativity (X2C).", "structures": "Shapes, conformers and spins were searched with the learned potential OrbMol-v2. The lowest few of each spin were then relaxed in PBE0-D3(BJ), which also gave the harmonic vibrations. That used x2c-TZVPPall on C and H, and the energies' basis on other atoms.", "energies": "Single points on those structures, each with a search for lower electronic states, in x2c-TZVPPall (quadruple zeta from K on) with added diffuse functions, and with no counterpoise correction. Open shells are unrestricted, and so is a singlet where that lowers it. Each species has the spin that is lowest in ωB97M-V, which is the main method. ωB97M(2) is a double hybrid.", "CCSD(T)": "On restricted Hartree–Fock orbitals, in x2c-TZVPPall, plus MP2's change on going to x2c-QZVPPall with added diffuse functions. Hf to Hg instead have cc-pwCVTZ-PP and cc-pwCVQZ-PP, with core potentials. The valence is correlated, with any shells just under it, and the rest is frozen. It isn't extrapolated to a complete basis.", "thermal_terms": "An ideal gas at 1 bar, of rigid rotors with PBE0-D3(BJ)'s unscaled harmonic vibrations. The entropy of modes under about 100 cm⁻¹ is damped by Grimme's formula. Only one conformer counts, so entropies and free energies of floppy molecules are rough. All the methods share these terms, and the spin–orbit shift.", "charges_and_bond_orders": "Intrinsic charges and spin populations come from the DFT code's own form of intrinsic atomic orbitals, and bond orders are Wiberg–Mayer indices in similar orbitals.", "spin_orbit_coupling": "Only degenerate radicals' first-order lowering is counted, from their PBE0 orbitals, or for a free atom from the DFT code's built-in PBE atom."}, "check_against_measurements": "On 36 measured main-group bond enthalpies (nearly all to H, halogens or alkyls, and none of them to Ga or In), ωB97M-V is off by a mean of 10 kJ/mol (3.1%), and passes the marks that were set beforehand. Its changes between like molecules are 18% off, and 40 of the 40 clear ones have the right sign. The other methods' mean errors are PBE0-D3(BJ) 4.7% on 39, r²SCAN-D4 5.4% on 39, ωB97M(2) 3.3%, CCSD(T) 3.3% on 38. Cases that the two ωB97M functionals were probably fitted to don't count for those.", "check_of_the_search": "Of 139 random reactions that were searched again, with 2.5 times the effort and other random starts, 0 of 263 species and 2 of 32 saddles came out over 4 kJ/mol lower. The largest fall in a barrier was 41 kJ/mol (13%). The reaction enthalpies moved by a mean of 0.1 kJ/mol (0.04%). That leaves out 1 whose repeat hadn't ended.", "products_less_reactants": {"enthalpy_at_298_K_kJ_per_mol": {"ωB97M-V": 309.2, "PBE0-D3(BJ)": 298.6, "r²SCAN-D4": 283.1, "ωB97M(2)": 309.0, "CCSD(T)": 303.7}, "agreement": "The 5 values agree on its sign. They span 26 kJ/mol, or 8% of ωB97M-V's.", "its_parts_kJ_per_mol": {"ωB97M-V electronic energy": 318.4, "spin–orbit shift": 0.0, "PBE0-D3(BJ) zero-point energy": -11.5, "heating to 298 K": 2.2}, "PBE0-D3(BJ)_entropy_at_298_K_J_per_mol_K": 176, "ωB97M-V_Gibbs_energy_at_1_bar_kJ_per_mol": {"298 K": 257, "500 K": 220, "700 K": 184}, "D3(BJ)_dispersion's_part_of_PBE0's_value_kJ_per_mol": 12.4}, "the_broken_bond_in_PBE0-D3(BJ)": {"ligand": "SiH3", "distances_Å": {"Si–Si": 2.336}, "bond_order": 0.99, "relaxed_force_constant_N_per_m": 163, "ligand's_intrinsic_charge_e": 0.03, "ligand's_Bader_charge_e": 0.0, "electronic_energy_to_part_the_unrelaxed_fragments_kJ_per_mol": 311, "their_relaxation_afterwards_kJ_per_mol": {"the rest": -3, "the ligand": -1}}, "ceilings_on_the_rate": {"method": "A rough ceiling, as no path was searched: the equilibrium constant, times the rate at which the two products would rejoin if every collision of hard spheres 5 Å across did so, and at most kT/h. A barrier to rejoining, a change of spin or the need to line up makes the real rate lower, perhaps by powers of ten. It's the forward rate alone, in the high-pressure limit, so a small molecule at a reactor's pressure can be far slower, and a surface far faster. The rates aren't checked against measurements, and an error of 10 kJ/mol changes one 8-fold at 300 °C. The methods share their entropies, whose error can be tenfold too, and isn't in the spread.", "200 °C": {"log10_of_the_rate_per_s": {"ωB97M-V": -14.9, "PBE0-D3(BJ)": -13.8, "r²SCAN-D4": -12.1, "ωB97M(2)": -14.9, "CCSD(T)": -14.3}, "spread_across_methods_in_powers_of_ten": 2.9, "in_ωB97M-V": {"set_by": "the products' parting", "ΔH_kJ_per_mol": 308, "log10_of_the_prefactor_of_exp(−ΔH/RT)_per_s": 19.0}}, "300 °C": {"log10_of_the_rate_per_s": {"ωB97M-V": -9.0, "PBE0-D3(BJ)": -8.0, "r²SCAN-D4": -6.6, "ωB97M(2)": -9.0, "CCSD(T)": -8.5}, "spread_across_methods_in_powers_of_ten": 2.4, "in_ωB97M-V": {"set_by": "the products' parting", "ΔH_kJ_per_mol": 306, "log10_of_the_prefactor_of_exp(−ΔH/RT)_per_s": 18.9}}, "400 °C": {"log10_of_the_rate_per_s": {"ωB97M-V": -4.8, "PBE0-D3(BJ)": -4.0, "r²SCAN-D4": -2.8, "ωB97M(2)": -4.8, "CCSD(T)": -4.4}, "spread_across_methods_in_powers_of_ten": 2.0, "in_ωB97M-V": {"set_by": "the products' parting", "ΔH_kJ_per_mol": 305, "log10_of_the_prefactor_of_exp(−ΔH/RT)_per_s": 18.8}}}, "species": [{"species": "Si5H12", "name": "neopentasilane", "formula": "H12Si5", "spin": "singlet", "starts_relaxed": {"by the learned potential": 16, "by DFT, until clearly higher": 1}, "in_PBE0-D3(BJ)": {"bonds_to_the_centre": [{"ligand": "SiH3", "count": 4, "distances_Å": {"Si–Si": 2.336}, "bond_order": 0.99, "relaxed_force_constant_N_per_m": 163, "ligand's_intrinsic_charge_e": 0.03}], "angles_degrees": {"Si–Si–Si": [109, 110]}, "centre's_charge_e": {"intrinsic": -0.14, "Bader": -0.01}, "dipole_moment_D": 0.01, "highest_filled_level_eV": -8.01, "orbital_gap_eV": 7.59, "zero_point_energy_kJ_per_mol": 263.5, "entropy_at_298_K_J_per_mol_K": 445, "strongest_harmonic_infrared_bands_[cm⁻¹,km/mol]": [[853, 1311], [940, 240], [2201, 244], [2217, 607]], "atoms_Å": "Si 0.000 0.000 0.000; Si -0.513 -2.237 0.436; H 0.234 -3.125 -0.494; H -1.969 -2.476 0.258; H -0.139 -2.588 1.832; Si -1.180 1.372 1.476; H -0.874 2.802 1.206; H -0.803 1.061 2.881; H -2.643 1.160 1.317; Si 2.294 0.335 0.281; H 3.057 -0.528 -0.659; H 2.696 -0.004 1.672; H 2.646 1.755 0.016; Si -0.600 0.518 -2.197; H 0.137 -0.353 -3.150; H -0.274 1.937 -2.499; H -2.060 0.312 -2.393"}}, {"species": "Si(SiH3)3", "name": "tris(silyl)silicon", "formula": "H9Si4", "spin": "doublet", "⟨S²⟩_in_ωB97M-V": 0.753, "starts_relaxed": {"by the learned potential": 16, "by DFT, until clearly higher": 1}, "in_PBE0-D3(BJ)": {"bonds_to_the_centre": [{"ligand": "SiH3", "count": 3, "distances_Å": {"Si–Si": 2.323}, "bond_order": 1.01, "relaxed_force_constant_N_per_m": 166, "ligand's_intrinsic_charge_e": 0.03}], "angles_degrees": {"Si–Si–Si": [116]}, "centre's_charge_e": {"intrinsic": -0.1}, "centre's_intrinsic_spin_population": 0.94, "dipole_moment_D": 0.02, "highest_filled_level_eV": -6.11, "orbital_gap_eV": 3.12, "zero_point_energy_kJ_per_mol": 196.6, "entropy_at_298_K_J_per_mol_K": 403, "strongest_harmonic_infrared_bands_[cm⁻¹,km/mol]": [[852, 1030], [936, 192], [2192, 235], [2209, 180], [2218, 249]], "atoms_Å": "Si 0.000 0.000 0.000; Si 2.046 -0.971 0.519; H 2.872 -0.091 1.391; H 2.804 -1.234 -0.733; H 1.821 -2.257 1.230; Si -1.531 0.145 1.742; H -1.115 1.146 2.763; H -2.858 0.548 1.205; H -1.655 -1.178 2.407; Si 0.070 1.814 -1.449; H 0.676 3.014 -0.807; H -1.310 2.160 -1.881; H 0.881 1.465 -2.646"}}, {"species": "SiH3", "name": "silyl radical", "formula": "H3Si", "smiles": "[SiH3]", "spin": "doublet", "⟨S²⟩_in_ωB97M-V": 0.751}], "run_times": ["search over shapes, conformers and spins, with the learned potential OrbMol-v2, 3 runs (4 to 17 atoms): 11 to 26 s each on 4 vCPUs (AMD EPYC).", "PBE0-D3(BJ) relaxations and vibrations, in the DFT code (17 atoms): 84 s on 8 vCPUs (AMD EPYC).", "single points in four functionals, with PBE0's charges and bond orders, in the DFT code (17 atoms): 53 s on 8 vCPUs (AMD EPYC).", "PBE0-D3(BJ) relaxations and vibrations, in the DFT code, 2 runs (4 to 13 atoms): 9 to 109 s each on 4 vCPUs (AMD EPYC).", "single points in four functionals, with PBE0's charges and bond orders, in the DFT code, 2 runs (4 to 13 atoms): 11 to 67 s each on 4 vCPUs (AMD EPYC).", "CCSD(T) in a triple-zeta basis, and MP2 in a quadruple-zeta one, in the DFT code, 2 runs (13 to 17 atoms): 96 to 118 s each on 16 vCPUs (AMD EPYC).", "CCSD(T) in a triple-zeta basis, and MP2 in a quadruple-zeta one, in the DFT code (4 atoms): 4 s on 4 vCPUs (AMD EPYC).", "PBE0-D3(BJ) single points of the two unrelaxed fragments, in the DFT code (13 atoms): 9 s on 4 vCPUs (AMD EPYC)."]}